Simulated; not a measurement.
{"formula": "Sc2Sn5", "space_group": "Pmmn", "property": "relaxed structure and formation energy", "method": {"name": "r²SCAN", "program": "dft", "known_error": "On alloys and other crystals with few anions or none in our tests, it missed measured formation enthalpies by 0.05 eV per atom and volumes by 1.5% on average. Its competing phases and elements may have used any of our builds. Put on one zero, their energies agreed within 0.13 meV per atom in nine of ten, but about one magnetic run in fifty ended in another state."}, "notes": ["A learned potential took the relaxation's first steps, and DFT finished it. No distortion of lower symmetry was looked for, except any that an order of spins or orbitals brings, so the crystal may be unstable against one.", "The values with spin–orbit coupling rest on a further run, with no atom moved. All the others leave it out.", "The hull is built from a list of measured and predicted phases of these elements, in the same method. Most of those were relaxed by a learned potential and then loosely by DFT, which in a few left the potential's cell as it was.", "In our tests the cohesive energies of 22 transition metals missed by 0.4 eV per atom on average, and a compound carries its elements' errors in proportion.", "The states at the Fermi level are averaged over about 0.1 eV.", "A label such as Sc1 counts that element's sites, in the structure's order.", "The formation energy is relative to hcp Sc (ferromagnetic in r²SCAN, unlike the real metal; the moments lower that metal by about 40 meV per Sc atom) and grey Sn.", "Our list of phases has no other structure of this formula, so none was compared.", "r²SCAN puts grey tin, the reference for Sn, about 0.1 eV per atom too far below white tin, the metal (against the real difference in Mehl et al., arXiv:2010.07168). So a metal's formation energy can be about 0.1 eV too high for each Sn atom, as our fit to measured intermetallics also finds, with a wide scatter. That changes its energy above the hull only where elemental Sn is a competing phase."], "structure": {"origin_choice": 2, "cell": {"a": 4.273, "b": 4.274, "c": 18.534}, "sites": [["Sc", "2a", 0.25, 0.25, 0.1279], ["Sc", "2b", 0.25, 0.75, 0.2988], ["Sn", "2a", 0.25, 0.25, 0.4211], ["Sn", "2a", 0.25, 0.25, 0.5794], ["Sn", "2a", 0.25, 0.25, 0.8447], ["Sn", "2b", 0.25, 0.75, 0.7356], ["Sn", "2b", 0.25, 0.75, 0.9994]], "relaxed_in": "r²SCAN", "before_relaxation": {"source": "a calculated one from the Open Quantum Materials Database", "space_group": "Pmmn", "origin_choice": 2, "cell": {"a": 4.3, "b": 4.305, "c": 18.462}, "sites": [["Sc", "2a", 0.25, 0.25, 0.1297], ["Sc", "2b", 0.25, 0.75, 0.2981], ["Sn", "2a", 0.25, 0.25, 0.4206], ["Sn", "2a", 0.25, 0.25, 0.5799], ["Sn", "2a", 0.25, 0.25, 0.8449], ["Sn", "2b", 0.25, 0.75, 0.7331], ["Sn", "2b", 0.25, 0.75, 0.999]]}}, "values": {"formation_energy_eV_per_atom": -0.392, "energy_above_hull_meV_per_atom": 14, "cohesive_energy_eV_per_atom": 3.87, "band_gap_eV": 0.0, "states_at_fermi_level_per_eV_per_atom": 0.39, "unenhanced_sommerfeld_coefficient_mJ_per_K2_per_mol_of_atoms": 0.92, "density_g_per_cm3": 6.71, "volume_Å3_per_atom": 24.18, "magnetic_order": "none", "formation_energy_with_spin_orbit_eV_per_atom": -0.391, "band_gap_with_spin_orbit_eV": 0.0, "states_at_fermi_level_with_spin_orbit_per_eV_per_atom": 0.39, "dimensions_of_bonding": 3, "is_polar": false, "nearest_neighbours_Å": {"Sn–Sn": 2.93, "Sc–Sn": 3.06}, "neighbours": {"Sc1 and Sc2": "10 Sn at 3.06 to 3.41 Å", "Sn1 and Sn2": "7 Sn (5 at 2.93 to 3.02 and 2 at 3.60 to 3.61 Å) and 2 Sc at 3.11 Å", "Sn3 and Sn4": "6 Sn (2 at 2.94 and 4 at 3.58 to 3.61 Å) and 6 Sc at 3.06 to 3.41 Å [distorted cuboctahedron]", "Sn5": "8 Sn (4 at 3.02, 2 at 3.58 and 2 at 3.59 Å) and 4 Sc (2 at 3.18 and 2 at 3.20 Å) [distorted cuboctahedron]"}, "shortest_distances_of_other_pairs_Å": {"Sc–Sc": 3.82}, "lowest_mixture_of_other_formulas": [{"formula": "ScSn2", "space_group": "I4_1/amd", "share_of_atoms": 0.857, "formation_energy_eV_per_atom": -0.473, "structure_is_from": "the Materials Project"}, {"formula": "Sn", "share_of_atoms": 0.143}], "energy_above_that_mixture_meV_per_atom": 14}, "notes_on_the_results": {"notes": ["The relaxed crystal is itself among the listed phases, one from OQMD.", "No lower state came from starting with parallel or opposed spins."]}, "run_times": {"relaxation_and_ground_state": ["The learned potential PET-MAD, first guess at the structure, which DFT may not use (14 atoms): 12 s on 4 vCPUs (AMD EPYC).", "r²SCAN single point, 13 runs: from 9 s (14 atoms, 98 k-points, light settings) to 66 s (14 atoms, 256 k-points) on 4 vCPUs, summing to 6.6 min.", "r²SCAN relaxation (14 atoms, 140 k-points, 5 steps): 8 s on 16 vCPUs (AMD EPYC).", "r²SCAN relaxation (14 atoms, 256 k-points, 4 steps): 1.9 min on 4 vCPUs (Intel Xeon Platinum 8259CL).", "r²SCAN single point with band energies (14 atoms, 160 k-points, bands at 156 k-points): 31 s on 4 vCPUs (AMD EPYC 9R45).", "r²SCAN single point with density of states (14 atoms, 50 k-points, 400-point k-mesh for the density of states): 15 s on 16 vCPUs (AMD EPYC).", "r²SCAN+SOC single point with density of states (14 atoms, 50 k-points, 400-point k-mesh for the density of states): 29 s on 16 vCPUs (AMD EPYC).", "Together these used 51 vCPU-minutes."]}}